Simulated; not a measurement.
{"formula": "YFe2", "space_group": "Fd-3m", "property": "electric field gradients and quadrupole couplings", "method": {"name": "r²SCAN", "program": "dft", "known_error": "In our tests on 74 crystals, none a known magnet or with a U, 83 quadrupole couplings lay typically 10% from the measured ones, but small ones can be far off, and in four salts with nearly degenerate d orbitals Fe's Mössbauer splittings were mostly 1.6 to 3 times too large."}, "notes": ["The gradients are for atoms at rest. Vzz is the tensor's principal value of largest size.", "The gradients are those of the magnetic state, whose order, uneven filling of the orbitals or slight distortion can give a site a gradient or an asymmetry that the structure's symmetry forbids. Where it makes a site's atoms differ, the largest is given.", "The remaining notes are on the crystal's structure and ground state.", "r²SCAN puts the magnetic metals Cr, Fe and Co too low in energy beside many of their compounds, so one that has been made can seem unstable, most of all where that element is among its competing phases.", "r²SCAN can give a metal moments that are too large, or that the real one lacks, and can choose the wrong order."], "values": {"sites": {"Y": {"Vzz_1e21_V_per_m2": 0.0}, "Fe": {"Vzz_1e21_V_per_m2": -5.34, "asymmetry": 0.0, "Vzz_axis": "along ⟨111⟩"}}}, "structure": {"origin_choice": 2, "cell": {"a": 7.36}, "sites": [["Y", "8a", 0.125, 0.125, 0.125], ["Fe", "16d", 0.5, 0.5, 0.5]], "relaxed_in": "r²SCAN", "starting_structure": "a calculated one from the Materials Project"}, "ground_state": {"method": "r²SCAN", "program": "dft", "energy_above_hull_meV_per_atom": 56, "magnetic_order": "ferrimagnetic"}, "notes_on_the_results": {"notes": ["Among the atoms of Fe, Vzz lies along 4 different directions.", "By Löwdin's projections, Fe's d orbitals hold 6.77 electrons, and dxy + dx²−y² − (dxz + dyz)/2 − dz² is −0.05, with z along the axis of Vzz. These counts move charge from anions to cations, so they compare only between sites with like neighbours, and to about 0.03 electron. A positive imbalance makes Vzz more positive, but uneven p orbitals, which aren't counted, often outweigh it."]}, "run_times": {"this_property": ["r²SCAN single point with electric field gradients (6 atoms, 16×16×16 k-mesh, spin-polarised): 17 s on 16 vCPUs (AMD EPYC).", "r²SCAN single point with electric field gradients (6 atoms, 12×12×12 k-mesh, spin-polarised): 31 s on 4 vCPUs (AMD EPYC).", "r²SCAN single point (6 atoms, 1,024 k-points, spin-polarised): 18 s on 4 vCPUs (AMD EPYC).", "Together these used 7.8 vCPU-minutes."]}}